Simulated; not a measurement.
{"material": "amorphous Si₇₅B₂₅ oxynitride with 50% N", "family": "silicate glasses and oxynitrides", "design": {"base": "Si", "second": "B", "second_percent": 25, "third": null, "third_percent": 0, "fourth": null, "fourth_percent": 0, "nitrogen": 50}, "nominal_atomic_percent": {"B": 10.0, "N": 30.0, "O": 30.0, "Si": 30.0}, "method": "One cell of this glass, which learned potentials quenched from the melt and DFT then relaxed. One cell's values scatter about the glass's. Springs kept the hot anions from pairing. So fast a quench leaves more disorder than a real glass has, and the composition may really crystallise or unmix. VASP then calculated the cells in r²SCAN+rVV10 at one k-point, without spin. A cell counts as relaxed if no force is over 0.15 eV/Å. A learned potential proposes how the ions follow a strain or a field, and directions in which it slides are pinned. That can leave one cell's modulus a fifth too high. The moduli are Voigt's averages, an upper bound. Neighbours are counted within 1.32 times the cation's usual distance to its three nearest anions, and their means are over the cations. The mean bond length averages each kind of bond's median. The formation energy is from the elements' crystals and molecules, whose runs had their own cutoff and k-meshes, with no correction. The electrons' responses are plain r²SCAN's. The spectrum is of independent electrons on a finer mesh, with the empty bands raised by HSE06's shift. Tauc's line is fitted where α is 30,000 to 200,000 per cm, and no gap is given where it ends well below the cells' lowest transitions. The index is at 633 nm, from ε∞ in a finite field, with that spectrum's dispersion.", "check_against_measurements": {"summary": "Against measurements on dense films and bulk glasses of oxides and oxynitrides, this method's mean error, and its root-mean-square error in a change, were: density 1% low and 5% (45 cases); Young's modulus 18% low and 21% (29 cases); index 1% high and 3% (34 cases); dielectric constant κ 3% low and 37% (76 cases); Tauc gap 13% low and 23% (31 cases, and 1 with no value). Over amorphous materials of all sorts, they were 1% high and 2% for 50 bond lengths, and 1% high and 13% for 53 coordination numbers. No formation energy or thermal conductivity was compared.", "properties": {"density": {"bar": "met", "least_change_taken_as_resolved": "12%"}, "Young's modulus": {"bar": "missed, with an error in a change of 21% (23% among films), against a bar of 11% and 64% for predicting no change", "least_change_taken_as_resolved": "26%"}, "refractive index": {"bar": "missed, with an error in a change of 4.1% among films, against a bar of 3.5% and 19% for predicting no change", "least_change_taken_as_resolved": "7%"}, "dielectric constant κ": {"bar": "missed, with an error in a change of 37% (45% among films), against a bar of 15% and 90% for predicting no change", "least_change_taken_as_resolved": "57%"}, "Tauc gap": {"bar": "missed, with an error in a change of 23%, against a bar of 9% and 39% for predicting no change", "least_change_taken_as_resolved": "26%"}, "mean bond length": {"bar": "missed, with an error in a change of 2.7% among films, against a bar of 2% and 22% for predicting no change", "least_change_taken_as_resolved": "4%"}, "mean coordination number": {"bar": "missed, with an error in a change of 13% (15% among films), against a bar of 10% and 69% for predicting no change", "least_change_taken_as_resolved": "17%"}}}, "caution": "Some of these results are doubtful; see the notes after them.", "atoms_in_the_cell": {"B": 10, "N": 30, "O": 30, "Si": 30}, "density_g_per_cm3": 2.592, "youngs_modulus_gpa": 134.559, "mean_coordination": 3.75, "mean_bond_length_angstrom": 1.641, "formation_energy_ev_per_atom": -1.85, "static_dielectric_constant": 5.828, "refractive_index": 1.746, "tauc_gap_ev": 5.016, "bulk_modulus_gpa": 74.572, "shear_modulus_gpa": 56.101, "electronic_dielectric_constant": 2.985, "hse06_gap_between_levels_at_gamma_ev": 3.893, "failures": [], "structure_from_the_learned_potential": {"cubic_cell_side_angstrom": 10.626, "positions_angstrom": {"B": [[4.734, 6.931, 2.331], [5.351, 8.827, 9.632], [5.516, 6.583, 10.616], [3.888, 0.301, 9.41], [3.267, 4.012, 0.87], [1.912, 5.739, 2.284], [9.927, 5.341, 8.295], [5.291, 6.791, 8.13], [8.733, 7.114, 1.774], [3.205, 6.232, 0.247]], "N": [[4.451, 6.917, 0.941], [9.799, 2.005, 5.638], [4.697, 3.671, 1.274], [0.361, 2.715, 8.448], [10.155, 3.857, 3.518], [9.674, 4.748, 6.935], [4.302, 9.609, 8.984], [3.709, 1.779, 5.87], [6.262, 9.436, 10.585], [5.157, 5.357, 7.888], [4.571, 0.922, 10.52], [5.756, 6.017, 2.856], [3.01, 3.471, 7.888], [0.458, 0.766, 3.85], [1.327, 3.596, 5.699], [4.858, 7.679, 7.096], [10.621, 6.604, 8.603], [2.861, 2.981, 10.503], [4.344, 9.704, 6.058], [6.227, 3.23, 6.606], [0.037, 8.584, 0.015], [9.81, 9.115, 7.965], [5.543, 7.386, 9.394], [2.254, 7.243, 10.27], [1.983, 8.655, 7.813], [7.508, 3.877, 2.123], [2.038, 9.375, 1.887], [8.173, 8.281, 1.759], [8.266, 5.75, 4.247], [2.563, 5.218, 1.189]], "O": [[2.472, 6.047, 7.776], [6.024, 1.075, 7.592], [9.464, 4.652, 9.393], [0.565, 0.151, 9.307], [7.174, 9.223, 6.76], [6.806, 1.277, 1.248], [8.262, 7.786, 9.721], [9.438, 9.817, 5.447], [4.035, 7.852, 3.141], [1.229, 6.949, 2.159], [8.816, 7.294, 6.309], [0.224, 0.519, 1.239], [3.783, 5.359, 9.894], [2.022, 5.056, 3.474], [3.971, 4.398, 5.601], [0.179, 6.058, 4.96], [6.196, 5.761, 5.587], [0.961, 0.187, 6.63], [9.263, 5.927, 1.802], [3.13, 10.467, 3.798], [5.679, 0.856, 4.805], [4.917, 10.11, 2.113], [6.371, 8.036, 4.633], [2.844, 0.98, 8.769], [8.206, 2.472, 8.477], [8.725, 10.299, 10.561], [8.792, 1.694, 2.844], [5.771, 3.009, 9.456], [9.09, 2.512, 0.28], [6.428, 5.604, 0.291]], "Si": [[6.039, 4.742, 1.653], [10.489, 0.424, 5.478], [0.753, 9.856, 7.934], [4.592, 2.612, 10.54], [9.922, 2.195, 3.887], [2.138, 2.497, 8.997], [10.572, 3.216, 6.738], [1.67, 7.13, 8.645], [7.839, 8.912, 0.232], [8.777, 4.784, 2.933], [9.332, 5.934, 5.64], [9.447, 3.02, 9.382], [8.757, 8.887, 6.621], [1.386, 7.979, 0.884], [3.721, 8.93, 7.491], [3.613, 9.342, 2.668], [2.947, 3.264, 6.179], [4.069, 0.358, 5.021], [5.485, 1.758, 6.172], [3.577, 5.006, 8.364], [5.39, 4.687, 6.376], [8.02, 2.312, 1.547], [5.701, 0.134, 0.848], [6.617, 2.512, 8.16], [5.781, 8.656, 6.046], [0.829, 4.666, 4.436], [6.66, 6.462, 4.247], [9.784, 7.926, 9.237], [10.337, 10.269, 10.58], [1.062, 10.613, 2.486]]}}, "structure_relaxed_by_dft": {"cubic_cell_side_angstrom": 10.584, "positions_angstrom": {"B": [[4.731, 6.871, 2.337], [5.351, 8.805, 9.561], [5.505, 6.563, 10.57], [3.839, 0.284, 9.379], [3.254, 3.999, 0.861], [1.899, 5.704, 2.273], [9.86, 5.34, 8.268], [5.283, 6.774, 8.084], [8.704, 7.069, 1.778], [3.201, 6.212, 0.241]], "N": [[4.45, 6.921, 0.945], [9.718, 2.014, 5.626], [4.686, 3.634, 1.268], [0.348, 2.729, 8.417], [10.126, 3.83, 3.499], [9.618, 4.754, 6.905], [4.29, 9.581, 8.912], [3.667, 1.786, 5.803], [6.254, 9.426, 10.52], [5.151, 5.341, 7.838], [4.478, 0.875, 10.536], [5.739, 5.947, 2.851], [3.004, 3.46, 7.852], [0.496, 0.788, 3.89], [1.305, 3.595, 5.686], [4.835, 7.666, 7.052], [10.557, 6.597, 8.579], [2.829, 2.969, 10.466], [4.249, 9.634, 5.933], [6.189, 3.202, 6.551], [0.046, 8.571, 0.036], [9.733, 9.12, 7.962], [5.535, 7.363, 9.346], [2.248, 7.202, 10.218], [1.945, 8.644, 7.796], [7.499, 3.835, 2.114], [2.096, 9.282, 1.833], [8.098, 8.212, 1.81], [8.258, 5.747, 4.198], [2.567, 5.199, 1.185]], "O": [[2.475, 6.03, 7.743], [5.986, 1.031, 7.506], [9.375, 4.637, 9.354], [0.527, 0.196, 9.321], [7.115, 9.211, 6.692], [6.743, 1.294, 1.249], [8.217, 7.779, 9.724], [9.417, 9.786, 5.43], [4.028, 7.766, 3.187], [1.201, 6.904, 2.148], [8.771, 7.289, 6.283], [0.389, 0.527, 1.318], [3.805, 5.334, 9.86], [2.029, 5.015, 3.46], [3.961, 4.398, 5.554], [0.187, 6.056, 4.93], [6.228, 5.756, 5.579], [0.95, 0.24, 6.655], [9.246, 5.884, 1.757], [3.039, 10.479, 3.657], [5.604, 0.844, 4.714], [4.96, 10.009, 2.152], [6.348, 8.014, 4.571], [2.816, 0.977, 8.72], [8.16, 2.43, 8.443], [8.723, 10.284, 0.101], [8.773, 1.636, 2.831], [5.716, 2.929, 9.397], [9.081, 2.473, 0.286], [6.41, 5.571, 0.29]], "Si": [[6.031, 4.691, 1.646], [10.448, 0.453, 5.485], [0.722, 9.858, 7.949], [4.552, 2.565, 10.509], [9.89, 2.168, 3.873], [2.112, 2.495, 8.957], [10.496, 3.214, 6.713], [1.652, 7.105, 8.605], [7.813, 8.89, 0.299], [8.765, 4.754, 2.899], [9.294, 5.934, 5.611], [9.4, 3.005, 9.347], [8.707, 8.881, 6.6], [1.389, 7.939, 0.877], [3.673, 8.904, 7.428], [3.632, 9.222, 2.607], [2.923, 3.275, 6.145], [3.986, 0.376, 4.943], [5.446, 1.74, 6.099], [3.579, 4.985, 8.332], [5.383, 4.678, 6.325], [8.003, 2.273, 1.546], [5.669, 0.124, 0.86], [6.578, 2.462, 8.098], [5.731, 8.627, 5.973], [0.826, 4.653, 4.419], [6.655, 6.439, 4.212], [9.733, 7.924, 9.231], [10.343, 10.266, 0.067], [1.259, 0.002, 2.586]]}}, "notes_on_the_results": {"known_limit": "Over the 6 cells of amorphous Si₇₅B₂₅ oxynitride with 50% N, 5 of the 60 B atoms have only two neighbours. The learned potential's fast quench often leaves such atoms, so boron's coordination here, and the properties that depend on it, needn't be a real glass's."}, "run_times": ["melt and quench on the learned potential PET-MAD-S 1.6 (with VASP's single points, to correct its pressure), 4 runs (100 atoms): 4,606 to 8,856 s each on 4 vCPUs (AMD EPYC, Intel Xeon).", "r²SCAN+rVV10 relaxation in VASP, 6 runs (100 atoms): 259 to 733 s each on 16 vCPUs (AMD EPYC, Intel Xeon).", "r²SCAN response to a field in VASP, 4 runs (100 atoms): 378 to 1,490 s each on 16 vCPUs (AMD EPYC, Intel Xeon).", "r²SCAN+rVV10 force constants in VASP, 4 runs (100 atoms): 385 to 553 s each on 16 vCPUs (AMD EPYC, Intel Xeon).", "r²SCAN+rVV10 elastic constants in VASP, 6 runs (100 atoms): 473 to 1,357 s each on 16 vCPUs (AMD EPYC, Intel Xeon).", "HSE06 levels in VASP, 4 runs (100 atoms): 95 to 136 s each on 16 vCPUs (AMD EPYC).", "r²SCAN optical spectrum in VASP, 4 runs (100 atoms): 308 to 570 s each on 16 vCPUs (AMD EPYC, Intel Xeon).", "melt and quench on the learned potential PET-MAD-S 1.6, 2 runs (100 atoms): 6,981 to 7,283 s each on 4 vCPUs (AMD EPYC)."]}